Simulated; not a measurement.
{"series": "on Si(100)-(2×1), with one NH₂ and one H on each dimer, and every NH₂ on the same side of the row: ZrL₄ binds at N–H and loses L as HL", "what_changes": "the ligand L", "about": "These values are gathered from the members' own records, and the series may have further members that aren't given here. A pair of members is compared in the methods that have both. The methods disagree on it if two put it in opposite orders, each by more than any stated margin, and it's otherwise too close to tell if one is within that margin. Signs are counted likewise. A percentage is null where the mean size is within the margin. Agreement between methods doesn't show that they're right.", "quantities": [{"quantity": "the barrier from the lowest earlier minimum on the surface to the saddle, in eV", "methods_and_checks": ["Plane-wave PAW DFT on slabs in VASP 6.6.1, with no zero-point terms. A learned potential proposed the structures, r²SCAN+rVV10 converged them, and any other method is a single point on those. This sort of step missed our check against measurements. Against 4 measured apparent activation energies, of silanes with silica's OH and of water with Al–CH₃, with zero-point terms added, r²SCAN+rVV10 was off by 0.27 eV on average (31% of their mean size), and too low in 2. On the same structures the error was 0.26 eV (30%) in HSE06-D3(BJ), 0.28 eV (33%) in rev-vdW-DF2, 0.48 eV (56%) in RPBE. Of 5 differences over 0.3 eV between those cases, r²SCAN+rVV10 had the right sign in 3, and was off by 0.45 eV (55%) on average. One reference was measured in supercritical CO₂, and one is our slope through two measured rates. No barrier of a metal precursor, or on a nitride, was checked. As a rough test of energies, one molecule's ligand exchanges in r²SCAN+rVV10 released this share of a whole cycle's measured heat, which includes the film's condensation: 72% for Al₂O₃. These checks, and any counts of repeated searches, are from calculations in our DFT code, another code. On our DFT code's structures for 81 cases, VASP's barriers and energies differed from that code's by a mean 0.016 eV in r²SCAN+rVV10 (1.4% of their mean size), by 0.009 eV or less in HSE06-D3(BJ) and RPBE (under 1%), and by 0.031 eV in rev-vdW-DF2 (3%). In the 38 quickest of 64 cases that were repeated whole, r²SCAN+rVV10's values differed by a median 0.013 eV (1%). But three of those searches ended with another path or site, and had values up to fourfold, or 1.5 eV, apart. RPBE has no dispersion term, so can put a state that dispersion binds, as it does a large adsorbed molecule, far too high. The methods' agreement is therefore also counted without it. A value “on a cluster” is a hybrid's on the slab, corrected to the named method on a cluster that is cut from it, and so isn't independent of that hybrid's."], "members": [{"member": "Cl", "note": "Its own record lists a doubt.", "r²SCAN+rVV10": 1.14, "HSE06-D3(BJ)": 1.12, "rev-vdW-DF2": 0.98, "RPBE": 0.72, "ωB97M-V on a cluster": 1.34}, {"member": "NMe₂", "r²SCAN+rVV10": 0.42, "HSE06-D3(BJ)": 0.45, "rev-vdW-DF2": 0.42, "RPBE": 0.55, "ωB97M-V on a cluster": 0.56}], "agreement": {"margin": 0.03, "all methods but RPBE and ωB97M-V on a cluster": {"on_each_member's_sign": {"agree": 2, "disagree": 0}, "on_each_pair's_order": {"agree": 1, "disagree": 0}}, "all methods": {"on_each_member's_sign": {"agree": 2, "disagree": 0}, "on_each_pair's_order": {"agree": 1, "disagree": 0}}, "HSE06-D3(BJ) against r²SCAN+rVV10": {"on_each_member's_sign": {"agree": 2, "disagree": 0}, "on_each_pair's_order": {"agree": 1, "disagree": 0}, "mean_difference": 0.005, "mean_absolute_difference_as_percent_of_the_mean_size": 3.2, "mean_absolute_difference_in_changes_between_members_as_percent_of_their_mean_size": 6.9}, "rev-vdW-DF2 against r²SCAN+rVV10": {"on_each_member's_sign": {"agree": 2, "disagree": 0}, "on_each_pair's_order": {"agree": 1, "disagree": 0}, "mean_difference": -0.08, "mean_absolute_difference_as_percent_of_the_mean_size": 10.3, "mean_absolute_difference_in_changes_between_members_as_percent_of_their_mean_size": 22.2}, "RPBE against r²SCAN+rVV10": {"on_each_member's_sign": {"agree": 2, "disagree": 0}, "on_each_pair's_order": {"agree": 1, "disagree": 0}, "mean_difference": -0.145, "mean_absolute_difference_as_percent_of_the_mean_size": 35.3, "mean_absolute_difference_in_changes_between_members_as_percent_of_their_mean_size": 76.4}, "ωB97M-V on a cluster against r²SCAN+rVV10": {"on_each_member's_sign": {"agree": 2, "disagree": 0}, "on_each_pair's_order": {"agree": 1, "disagree": 0}, "mean_difference": 0.17, "mean_absolute_difference_as_percent_of_the_mean_size": 21.8, "mean_absolute_difference_in_changes_between_members_as_percent_of_their_mean_size": 8.3}}}, {"quantity": "the largest rise on the whole way from the reactants to the products, any desorption included, in eV", "methods_and_checks": ["Plane-wave PAW DFT on slabs in VASP 6.6.1, with no zero-point terms. A learned potential proposed the structures, r²SCAN+rVV10 converged them, and any other method is a single point on those. This sort of step missed our check against measurements. Against 4 measured apparent activation energies, of silanes with silica's OH and of water with Al–CH₃, with zero-point terms added, r²SCAN+rVV10 was off by 0.27 eV on average (31% of their mean size), and too low in 2. On the same structures the error was 0.26 eV (30%) in HSE06-D3(BJ), 0.28 eV (33%) in rev-vdW-DF2, 0.48 eV (56%) in RPBE. Of 5 differences over 0.3 eV between those cases, r²SCAN+rVV10 had the right sign in 3, and was off by 0.45 eV (55%) on average. One reference was measured in supercritical CO₂, and one is our slope through two measured rates. No barrier of a metal precursor, or on a nitride, was checked. As a rough test of energies, one molecule's ligand exchanges in r²SCAN+rVV10 released this share of a whole cycle's measured heat, which includes the film's condensation: 72% for Al₂O₃. These checks, and any counts of repeated searches, are from calculations in our DFT code, another code. On our DFT code's structures for 81 cases, VASP's barriers and energies differed from that code's by a mean 0.016 eV in r²SCAN+rVV10 (1.4% of their mean size), by 0.009 eV or less in HSE06-D3(BJ) and RPBE (under 1%), and by 0.031 eV in rev-vdW-DF2 (3%). In the 38 quickest of 64 cases that were repeated whole, r²SCAN+rVV10's values differed by a median 0.013 eV (1%). But three of those searches ended with another path or site, and had values up to fourfold, or 1.5 eV, apart. RPBE has no dispersion term, so can put a state that dispersion binds, as it does a large adsorbed molecule, far too high. The methods' agreement is therefore also counted without it. A value “on a cluster” is a hybrid's on the slab, corrected to the named method on a cluster that is cut from it, and so isn't independent of that hybrid's."], "members": [{"member": "Cl", "note": "Its own record lists a doubt.", "r²SCAN+rVV10": 1.83, "HSE06-D3(BJ)": 1.79, "rev-vdW-DF2": 1.69, "RPBE": 0.95, "ωB97M-V on a cluster": 1.86}, {"member": "NMe₂", "r²SCAN+rVV10": 0.71, "HSE06-D3(BJ)": 0.57, "rev-vdW-DF2": 0.61, "RPBE": 1.26, "ωB97M-V on a cluster": 0.7}], "agreement": {"margin": 0.03, "all methods but RPBE and ωB97M-V on a cluster": {"on_each_member's_sign": {"agree": 2, "disagree": 0}, "on_each_pair's_order": {"agree": 1, "disagree": 0}}, "all methods": {"on_each_member's_sign": {"agree": 2, "disagree": 0}, "on_each_pair's_order": {"agree": 0, "disagree": 1}}, "HSE06-D3(BJ) against r²SCAN+rVV10": {"on_each_member's_sign": {"agree": 2, "disagree": 0}, "on_each_pair's_order": {"agree": 1, "disagree": 0}, "mean_difference": -0.09, "mean_absolute_difference_as_percent_of_the_mean_size": 7.1, "mean_absolute_difference_in_changes_between_members_as_percent_of_their_mean_size": 8.9}, "rev-vdW-DF2 against r²SCAN+rVV10": {"on_each_member's_sign": {"agree": 2, "disagree": 0}, "on_each_pair's_order": {"agree": 1, "disagree": 0}, "mean_difference": -0.12, "mean_absolute_difference_as_percent_of_the_mean_size": 9.4, "mean_absolute_difference_in_changes_between_members_as_percent_of_their_mean_size": 3.6}, "RPBE against r²SCAN+rVV10": {"on_each_member's_sign": {"agree": 2, "disagree": 0}, "on_each_pair's_order": {"agree": 0, "disagree": 1}, "mean_difference": -0.165, "mean_absolute_difference_as_percent_of_the_mean_size": 56.3, "mean_absolute_difference_in_changes_between_members_as_percent_of_their_mean_size": 127.7}, "ωB97M-V on a cluster against r²SCAN+rVV10": {"on_each_member's_sign": {"agree": 2, "disagree": 0}, "on_each_pair's_order": {"agree": 1, "disagree": 0}, "mean_difference": 0.01, "mean_absolute_difference_as_percent_of_the_mean_size": 1.6, "mean_absolute_difference_in_changes_between_members_as_percent_of_their_mean_size": 3.6}}}, {"quantity": "the saddle's energy from the gas, in eV", "methods_and_checks": ["Plane-wave PAW DFT on slabs in VASP 6.6.1, with no zero-point terms. A learned potential proposed the structures, r²SCAN+rVV10 converged them, and any other method is a single point on those. This sort of step missed our check against measurements. Against 4 measured apparent activation energies, of silanes with silica's OH and of water with Al–CH₃, with zero-point terms added, r²SCAN+rVV10 was off by 0.27 eV on average (31% of their mean size), and too low in 2. On the same structures the error was 0.26 eV (30%) in HSE06-D3(BJ), 0.28 eV (33%) in rev-vdW-DF2, 0.48 eV (56%) in RPBE. Of 5 differences over 0.3 eV between those cases, r²SCAN+rVV10 had the right sign in 3, and was off by 0.45 eV (55%) on average. One reference was measured in supercritical CO₂, and one is our slope through two measured rates. No barrier of a metal precursor, or on a nitride, was checked. As a rough test of energies, one molecule's ligand exchanges in r²SCAN+rVV10 released this share of a whole cycle's measured heat, which includes the film's condensation: 72% for Al₂O₃. These checks, and any counts of repeated searches, are from calculations in our DFT code, another code. On our DFT code's structures for 81 cases, VASP's barriers and energies differed from that code's by a mean 0.016 eV in r²SCAN+rVV10 (1.4% of their mean size), by 0.009 eV or less in HSE06-D3(BJ) and RPBE (under 1%), and by 0.031 eV in rev-vdW-DF2 (3%). In the 38 quickest of 64 cases that were repeated whole, r²SCAN+rVV10's values differed by a median 0.013 eV (1%). But three of those searches ended with another path or site, and had values up to fourfold, or 1.5 eV, apart. RPBE has no dispersion term, so can put a state that dispersion binds, as it does a large adsorbed molecule, far too high. The methods' agreement is therefore also counted without it. A value “on a cluster” is a hybrid's on the slab, corrected to the named method on a cluster that is cut from it, and so isn't independent of that hybrid's."], "members": [{"member": "Cl", "note": "Its own record lists a doubt.", "r²SCAN+rVV10": -0.68, "HSE06-D3(BJ)": -0.86, "rev-vdW-DF2": -0.68, "RPBE": 0.47, "ωB97M-V on a cluster": -0.74}, {"member": "NMe₂", "r²SCAN+rVV10": -0.58, "HSE06-D3(BJ)": -0.59, "rev-vdW-DF2": -0.51, "RPBE": 1.26, "ωB97M-V on a cluster": -0.52}], "agreement": {"margin": 0.03, "all methods but RPBE and ωB97M-V on a cluster": {"on_each_member's_sign": {"agree": 2, "disagree": 0}, "on_each_pair's_order": {"agree": 1, "disagree": 0}}, "all methods": {"on_each_member's_sign": {"agree": 0, "disagree": 2}, "on_each_pair's_order": {"agree": 1, "disagree": 0}}, "HSE06-D3(BJ) against r²SCAN+rVV10": {"on_each_member's_sign": {"agree": 2, "disagree": 0}, "on_each_pair's_order": {"agree": 1, "disagree": 0}, "mean_difference": -0.095, "mean_absolute_difference_as_percent_of_the_mean_size": 15.1, "mean_absolute_difference_in_changes_between_members_as_percent_of_their_mean_size": 170.0}, "rev-vdW-DF2 against r²SCAN+rVV10": {"on_each_member's_sign": {"agree": 2, "disagree": 0}, "on_each_pair's_order": {"agree": 1, "disagree": 0}, "mean_difference": 0.035, "mean_absolute_difference_as_percent_of_the_mean_size": 5.6, "mean_absolute_difference_in_changes_between_members_as_percent_of_their_mean_size": 70.0}, "RPBE against r²SCAN+rVV10": {"on_each_member's_sign": {"agree": 0, "disagree": 2}, "on_each_pair's_order": {"agree": 1, "disagree": 0}, "mean_difference": 1.49, "mean_absolute_difference_as_percent_of_the_mean_size": 237.3, "mean_absolute_difference_in_changes_between_members_as_percent_of_their_mean_size": 690.0}, "ωB97M-V on a cluster against r²SCAN+rVV10": {"on_each_member's_sign": {"agree": 2, "disagree": 0}, "on_each_pair's_order": {"agree": 1, "disagree": 0}, "mean_difference": 0.0, "mean_absolute_difference_as_percent_of_the_mean_size": 9.5, "mean_absolute_difference_in_changes_between_members_as_percent_of_their_mean_size": 120.0}}}, {"quantity": "the adsorption energy, in eV", "methods_and_checks": ["Plane-wave PAW DFT on slabs in VASP 6.6.1, with no zero-point terms. A learned potential proposed the structures, r²SCAN+rVV10 converged them, and any other method is a single point on those. This sort of step missed our check against measurements. Against 4 measured apparent activation energies, of silanes with silica's OH and of water with Al–CH₃, with zero-point terms added, r²SCAN+rVV10 was off by 0.27 eV on average (31% of their mean size), and too low in 2. On the same structures the error was 0.26 eV (30%) in HSE06-D3(BJ), 0.28 eV (33%) in rev-vdW-DF2, 0.48 eV (56%) in RPBE. Of 5 differences over 0.3 eV between those cases, r²SCAN+rVV10 had the right sign in 3, and was off by 0.45 eV (55%) on average. One reference was measured in supercritical CO₂, and one is our slope through two measured rates. No barrier of a metal precursor, or on a nitride, was checked. As a rough test of energies, one molecule's ligand exchanges in r²SCAN+rVV10 released this share of a whole cycle's measured heat, which includes the film's condensation: 72% for Al₂O₃. These checks, and any counts of repeated searches, are from calculations in our DFT code, another code. On our DFT code's structures for 81 cases, VASP's barriers and energies differed from that code's by a mean 0.016 eV in r²SCAN+rVV10 (1.4% of their mean size), by 0.009 eV or less in HSE06-D3(BJ) and RPBE (under 1%), and by 0.031 eV in rev-vdW-DF2 (3%). In the 38 quickest of 64 cases that were repeated whole, r²SCAN+rVV10's values differed by a median 0.013 eV (1%). But three of those searches ended with another path or site, and had values up to fourfold, or 1.5 eV, apart. RPBE has no dispersion term, so can put a state that dispersion binds, as it does a large adsorbed molecule, far too high. The methods' agreement is therefore also counted without it. A value “on a cluster” is a hybrid's on the slab, corrected to the named method on a cluster that is cut from it, and so isn't independent of that hybrid's."], "members": [{"member": "Cl", "note": "Its own record lists a doubt.", "r²SCAN+rVV10": -1.81, "HSE06-D3(BJ)": -1.98, "rev-vdW-DF2": -1.66, "RPBE": -0.25, "ωB97M-V on a cluster": -2.08}, {"member": "NMe₂", "r²SCAN+rVV10": -0.99, "HSE06-D3(BJ)": -1.04, "rev-vdW-DF2": -0.93, "RPBE": 0.7, "ωB97M-V on a cluster": -1.07}], "agreement": {"margin": 0.03, "all methods but RPBE and ωB97M-V on a cluster": {"on_each_member's_sign": {"agree": 2, "disagree": 0}, "on_each_pair's_order": {"agree": 1, "disagree": 0}}, "all methods": {"on_each_member's_sign": {"agree": 1, "disagree": 1}, "on_each_pair's_order": {"agree": 1, "disagree": 0}}, "HSE06-D3(BJ) against r²SCAN+rVV10": {"on_each_member's_sign": {"agree": 2, "disagree": 0}, "on_each_pair's_order": {"agree": 1, "disagree": 0}, "mean_difference": -0.11, "mean_absolute_difference_as_percent_of_the_mean_size": 7.9, "mean_absolute_difference_in_changes_between_members_as_percent_of_their_mean_size": 14.6}, "rev-vdW-DF2 against r²SCAN+rVV10": {"on_each_member's_sign": {"agree": 2, "disagree": 0}, "on_each_pair's_order": {"agree": 1, "disagree": 0}, "mean_difference": 0.105, "mean_absolute_difference_as_percent_of_the_mean_size": 7.5, "mean_absolute_difference_in_changes_between_members_as_percent_of_their_mean_size": 11.0}, "RPBE against r²SCAN+rVV10": {"on_each_member's_sign": {"agree": 1, "disagree": 1}, "on_each_pair's_order": {"agree": 1, "disagree": 0}, "mean_difference": 1.62, "mean_absolute_difference_as_percent_of_the_mean_size": 116.1, "mean_absolute_difference_in_changes_between_members_as_percent_of_their_mean_size": 15.9}, "ωB97M-V on a cluster against r²SCAN+rVV10": {"on_each_member's_sign": {"agree": 2, "disagree": 0}, "on_each_pair's_order": {"agree": 1, "disagree": 0}, "mean_difference": -0.175, "mean_absolute_difference_as_percent_of_the_mean_size": 12.5, "mean_absolute_difference_in_changes_between_members_as_percent_of_their_mean_size": 23.2}}}, {"quantity": "the reaction energy, in eV", "methods_and_checks": ["Plane-wave PAW DFT on slabs in VASP 6.6.1, with no zero-point terms. A learned potential proposed the structures, r²SCAN+rVV10 converged them, and any other method is a single point on those. This sort of step missed our check against measurements. Against 4 measured apparent activation energies, of silanes with silica's OH and of water with Al–CH₃, with zero-point terms added, r²SCAN+rVV10 was off by 0.27 eV on average (31% of their mean size), and too low in 2. On the same structures the error was 0.26 eV (30%) in HSE06-D3(BJ), 0.28 eV (33%) in rev-vdW-DF2, 0.48 eV (56%) in RPBE. Of 5 differences over 0.3 eV between those cases, r²SCAN+rVV10 had the right sign in 3, and was off by 0.45 eV (55%) on average. One reference was measured in supercritical CO₂, and one is our slope through two measured rates. No barrier of a metal precursor, or on a nitride, was checked. As a rough test of energies, one molecule's ligand exchanges in r²SCAN+rVV10 released this share of a whole cycle's measured heat, which includes the film's condensation: 72% for Al₂O₃. These checks, and any counts of repeated searches, are from calculations in our DFT code, another code. On our DFT code's structures for 81 cases, VASP's barriers and energies differed from that code's by a mean 0.016 eV in r²SCAN+rVV10 (1.4% of their mean size), by 0.009 eV or less in HSE06-D3(BJ) and RPBE (under 1%), and by 0.031 eV in rev-vdW-DF2 (3%). In the 38 quickest of 64 cases that were repeated whole, r²SCAN+rVV10's values differed by a median 0.013 eV (1%). But three of those searches ended with another path or site, and had values up to fourfold, or 1.5 eV, apart. RPBE has no dispersion term, so can put a state that dispersion binds, as it does a large adsorbed molecule, far too high. The methods' agreement is therefore also counted without it. A value “on a cluster” is a hybrid's on the slab, corrected to the named method on a cluster that is cut from it, and so isn't independent of that hybrid's."], "members": [{"member": "Cl", "note": "Its own record lists a doubt. In RPBE another of its products lies lower.", "r²SCAN+rVV10": -0.06, "HSE06-D3(BJ)": -0.29, "rev-vdW-DF2": -0.05, "RPBE": 0.95}, {"member": "NMe₂", "r²SCAN+rVV10": -0.79, "HSE06-D3(BJ)": -0.91, "rev-vdW-DF2": -0.73, "RPBE": 0.19}], "agreement": {"margin": 0.03, "all methods but RPBE": {"on_each_member's_sign": {"agree": 2, "disagree": 0}, "on_each_pair's_order": {"agree": 1, "disagree": 0}}, "all methods": {"on_each_member's_sign": {"agree": 0, "disagree": 2}, "on_each_pair's_order": {"agree": 1, "disagree": 0}}, "HSE06-D3(BJ) against r²SCAN+rVV10": {"on_each_member's_sign": {"agree": 2, "disagree": 0}, "on_each_pair's_order": {"agree": 1, "disagree": 0}, "mean_difference": -0.175, "mean_absolute_difference_as_percent_of_the_mean_size": 41.2, "mean_absolute_difference_in_changes_between_members_as_percent_of_their_mean_size": 15.1}, "rev-vdW-DF2 against r²SCAN+rVV10": {"on_each_member's_sign": {"agree": 2, "disagree": 0}, "on_each_pair's_order": {"agree": 1, "disagree": 0}, "mean_difference": 0.035, "mean_absolute_difference_as_percent_of_the_mean_size": 8.2, "mean_absolute_difference_in_changes_between_members_as_percent_of_their_mean_size": 6.8}, "RPBE against r²SCAN+rVV10": {"on_each_member's_sign": {"agree": 0, "disagree": 2}, "on_each_pair's_order": {"agree": 1, "disagree": 0}, "mean_difference": 0.995, "mean_absolute_difference_as_percent_of_the_mean_size": 234.1, "mean_absolute_difference_in_changes_between_members_as_percent_of_their_mean_size": 4.1}}}]}